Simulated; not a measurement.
{"formula": "SrAg2Au3", "space_group": "P6/mmm", "property": "Mössbauer parameters", "of": {"nucleus": "197Au"}, "method": {"name": "r²SCAN", "program": "dft", "known_error": "Those of linear gold(I) were 11 to 38% too small, and those of square-planar gold(III) up to 1.9 mm/s off, most of all where the measured one is near zero."}, "notes": ["Spin–orbit coupling is left out, which can move the gradients at and beside Au. In our tests it moved some heavy elements' by next to nothing, and Bi's in Bi₂Se₃ by over half."], "values": {"sites": {"Au": {"isomer_shift_mm_per_s": null, "quadrupole_splitting_mm_per_s": -2.42, "Vzz_1e21_V_per_m2": -20.8, "asymmetry": 0.78, "Vzz_axis": "at right angles to c"}}}, "structure": {"cell": {"a": 5.657, "c": 4.613}, "sites": [["Sr", "1a", 0, 0, 0], ["Ag", "2c", "1/3", "2/3", 0], ["Au", "3g", 0.5, 0, 0.5]], "relaxed_in": "r²SCAN", "starting_structure": "a calculated one from the Open Quantum Materials Database"}, "ground_state": {"method": "r²SCAN", "program": "dft", "energy_above_hull_meV_per_atom": 44, "magnetic_order": "none"}, "notes_on_the_results": {"notes": ["The parameters are for atoms at rest. Velocities are for the γ ray of 77.3 keV. The splitting has the sign of eQVzz, for the ground level's tabulated quadrupole moment Q of +547 mb (Stone, IAEA, INDC(NDS)-0833, 2021).", "At Au the isomer shift comes out as +1.86 mm/s.", "By Löwdin's projections in the DFT code, Au's d orbitals hold 9.74 electrons, and dxy + dx²−y² − (dxz + dyz)/2 − dz² is +0.03, with z along the axis of Vzz. These counts move charge from anions to cations, so they compare only between sites with like neighbours, and to about 0.03 electron. A positive imbalance makes Vzz more positive, but uneven p orbitals, which aren't counted, often outweigh it.", "The isomer shift is against a source in Pt, from the density at the nucleus by a straight line that is fitted to the measured shifts of 12 sites. It misses those by nearly a fifth of their range, so the shift isn't given as a value."]}, "run_times": {"this_property": ["r²SCAN single point with electric field gradients (6 atoms, 4,050 k-points): 50 s on 4 vCPUs (Intel Xeon).", "r²SCAN single point with electric field gradients on a coarser k-mesh as a check (6 atoms, 1,694 k-points): 36 s on 4 vCPUs (Intel Xeon).", "r²SCAN single point (6 atoms, 891 k-points): 14 s on 4 vCPUs (AMD EPYC).", "Together these used 6.7 vCPU-minutes."]}}